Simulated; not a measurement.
{"formula": "Sc3Au3Sb4", "space_group": "I-43d", "property": "orbital make-up of the electronic states", "method": {"name": "r²SCAN, with Löwdin's projections of the states", "program": "our DFT code", "known_error": "In our tests on 61 crystals, our DFT code and VASP agreed within 0.05 eV on a centre and 1 point on a share nine times in ten, but another choice of orbitals often changes a share by 10 to 60% of itself, and typically moves a centre by 0.1 eV, or by 0.3 for an early metal's d and 0.7 for a metal's p."}, "notes": ["Our DFT code projects the states on free atoms' orbitals, made orthogonal by Löwdin's method, and our own script averages over energy, so counts and shares are approximate.", "A shell's centre is the mean energy of the middle 80% of its filled states, over all its element's atoms, and its marks are the means around their 10% and 90% points. Its count includes its share of the bonds, so a formally empty shell has one too.", "Energies are from the valence-band top, and states are counted down to −12 eV, or −17 for Sc 3d, Sb 5s and Sb 5p. A shell may have gaps between its marks, so its centre is a mean and needn't be a level. Weight in a distant band can pull a mark far out, and the centre too.", "The shares of the highest filled and the lowest empty state are means over any states that are degenerate with them. Those within 0.3 eV can differ, since a flatter band nearby can outweigh that state.", "The rest of the states lies in shells that aren't named, such as most elements' outer s, or in no orbital, as between the atoms. Most metals' empty p shells aren't projected on, so their neighbours' counts and shares take in part of that weight.", "The d shell of Sc is wide enough to take in part of the neighbours' states, so its weight in the filled states can be too high.", "These states are calculated without spin–orbit coupling, which would split Au 5d and Sb 5p."], "caution": "The crystal's structure or ground state is in some doubt; see the notes after the results.", "values": {"filled_shells": {"Sc 3d": {"electrons_per_atom": 1.8, "centre_eV": -1.93, "lower_mark_eV": -6.4, "upper_mark_eV": -0.2}, "Au 5d": {"electrons_per_atom": 9.6, "centre_eV": -5.38, "lower_mark_eV": -6.3, "upper_mark_eV": -3.9}, "Sb 5s": {"electrons_per_atom": 1.7, "centre_eV": -9.28, "lower_mark_eV": -11.0, "upper_mark_eV": -3.5}, "Sb 5p": {"electrons_per_atom": 3.8, "centre_eV": -2.94, "lower_mark_eV": -6.4, "upper_mark_eV": -0.5}}, "shares_within_0.3_eV_of_the_valence_band_top_percent": {"Sb 5p": 48, "Sc 3d": 36, "Au 5d": 5, "Sb 5s": 1, "the rest": 9}, "shares_within_0.3_eV_of_the_conduction_band_bottom_percent": {"Sc 3d": 59, "Sb 5p": 18, "Au 5d": 6, "Sb 5s": 2, "the rest": 15}, "shares_of_the_highest_filled_state_percent": {"Sc 3d": 46, "Sb 5p": 42, "Au 5d": 3, "the rest": 8}, "shares_of_the_lowest_empty_state_percent": {"Sc 3d": 59, "Sb 5p": 19, "Au 5d": 9, "the rest": 13}}, "structure": {"cell": {"a": 9.635}, "sites": [["Sc", "12a", 0.375, 0, 0.25], ["Au", "12b", 0.875, 0, 0.25], ["Sb", "16c", 0.0914, 0.0914, 0.0914]], "relaxed_in": "r²SCAN", "starting_structure": "a calculated one from the Alexandria database"}, "ground_state": {"method": "r²SCAN", "program": "our DFT code", "energy_above_hull_meV_per_atom": 47, "magnetic_order": "none"}, "notes_on_the_results": {"notes": ["The remaining notes are on the crystal's structure and ground state.", "Without spin–orbit coupling, a narrow gap in r²SCAN of a compound of Sb, Te, Hg or Tl can be too wide as well as too narrow."]}, "run_times": {"this_property": ["Our DFT code, r²SCAN single point with density of states (20 atoms, 5×5×5 k-mesh, 8×8×8 k-mesh for the density of states): 67 s on 16 vCPUs (Intel Xeon)."]}}